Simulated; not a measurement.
{"formula": "K3Y3PuS8", "space_group": "R-3m", "property": "Bader charges", "method": {"name": "r²SCAN+rVV10, with Bader's analysis of the density", "program": "our DFT code", "known_error": "In our tests on over 100 crystals, our DFT code's and VASP's mean charges of an element differed by 0.01 e in the median, and by about 0.3 e at most, in perchlorates, where our DFT code's match a calculation with all the electrons."}, "notes": ["Sites are numbered by element in the order of the structure's list, and are given only where an element's atoms differ by 0.05 e or more.", "A Bader charge is not an oxidation state: in a salt it's usually smaller, and in an alloy it also counts how the atoms share the space.", "Our own script averages the atoms' charges, and gives any maximum of the density on a bond between two like atoms of a non-metal or metalloid to those atoms.", "The values leave out spin–orbit coupling.", "The remaining notes are on the crystal's structure and ground state.", "A partly filled 5f shell has several states in r²SCAN, and a calculation can end in one that is up to 0.1 eV per atom above the lowest, with another gap and another ranking of the magnetic orders.", "r²SCAN puts the filled 5f levels of plutonium too high and the empty ones too low, so the real gap may be much wider than r²SCAN's.", "r²SCAN+rVV10 can choose the wrong magnetic order, or give one to a crystal that really has none."], "caution": "The crystal's structure or ground state is in some doubt; see the notes after the results.", "structure": {"cell": {"a": 8.009, "c": 22.028}, "sites": [["K", "9d", 0.5, 0, 0.5], ["Y", "9e", 0.5, 0, 0], ["Pu", "3a", 0, 0, 0], ["S", "6c", 0, 0, 0.2656], ["S", "18h", 0.1641, 0.8359, 0.0662]], "relaxed_in": "r²SCAN+rVV10", "starting_structure": "a calculated one from the Alexandria database"}, "values": {"mean_charges_e": {"K": 0.82, "Y": 2.04, "Pu": 1.97, "S": -1.32}, "charges_of_unlike_sites_e": {"S1": -1.42, "S2": -1.28}, "mean_basin_volumes_Å3": {"K": 21.4, "Y": 14.5, "Pu": 18.7, "S": 34.1}}, "ground_state": {"method": "r²SCAN+rVV10", "program": "our DFT code", "energy_above_hull_meV_per_atom": 24, "magnetic_order": "ferromagnetic", "kind_of_order_is_decided_in_this_method": false}, "notes_on_the_results": {"notes": ["The basins leave out 2% of the cell, where the density is under 0.001 electrons per bohr³.", "The remaining notes are on the crystal's structure and ground state.", "The ground state's moments on plutonium are the spins alone, without the orbital moments that spin–orbit coupling brings. The real moments on plutonium, and their order, may be quite different, or they may vanish.", "The magnetic order is undecided, since the lowest states are too close to rank with confidence.", "The gap depends on the order: in r²SCAN+rVV10 and on the same k-points, another state, with opposed spins and no net moment, has a gap that is 0.15 eV wider."]}, "run_times": {"this_property": ["Our DFT code, r²SCAN+rVV10 single point with Bader charges (30 atoms, 64 k-points, spin-polarised): 4.1 min on 16 vCPUs (Intel Xeon)."]}}